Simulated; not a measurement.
{"step": "O2* → 2 O*", "face": "Rh(100)", "about": "Part of a network of reactions for the thermal atomic layer deposition of Rh on itself. The slab was cut from the crystal at rev-vdW-DF2's lattice (a = 3.811 Å), and is 7.6 Å thick, with its lowest 60% of atoms held. In rev-vdW-DF2 its surface energy is 14% above that of the lowest face that was tried, (111). In rev-vdW-DF2's tests of this slab with Cl, CO and an adatom, a finer k-mesh than the energies' moved an energy of adsorption by up to 0.01 eV (0.6%), a wider cell (where the site was the same) by 0.007 eV (0.4%), and more held layers by 0.02 eV (1.1%), where the percentages are of those energies' mean size.", "method": "Plane-wave PAW DFT in our DFT code. rev-vdW-DF2 made the structures and vibrations, from starts that learned potentials proposed, and r²SCAN+rVV10, optB88-vdW and RPBE are single points on those structures. optB88-vdW is close kin to rev-vdW-DF2, so their agreement shows little, and RPBE has no dispersion, so it binds large fragments too weakly. A star marks what is adsorbed. Each fragment is alone in its cell on a clean face, where a film that grows is crowded and rough. Energies are electronic, with no zero-point energy unless they say so. The slab is Rh80, with its lowest 48 atoms held, in a cell of 1.16 nm² by 22.5 Å, with a dipole correction. Its k-mesh is 2×2 shifted for structures and 3×3 for energies, which are extrapolated from a Gaussian smearing of 0.2 eV. Each energy had a search for lower electronic states. rev-vdW-DF2's also tested for a magnet, and the other methods have spin only where it found one. Wavenumbers are with the slab held still, so by the reduced mass the stretch of a bond to one of its atoms is too low, by up to about half where that atom is much the lighter. Reactants and products are each at their lowest found, and apart, from runs that aren't among those timed here. For a metal complex that any cycle doses, a whole silane, H2, O2, O3 and N2O, that is only among the forms in which it lands from the gas. Free molecules and solids were relaxed in rev-vdW-DF2 too, in cells and meshes of their own, and each method has one cutoff for them and the slab. Atoms count as bonded within 1.22 times the sum of their covalent radii plus 0.1 Å, and hollows of different stacking aren't told apart.", "search": "The learned potential PET-MAD began 18 scans and 40 guesses with the bonds half made, and refined the lowest, which it also tried at 24 other places. Another learned potential climbed from 32 copies of the lowest tops. DFT tried 1 of the lowest paths, and a lower one may exist. Moves between sites and conformers are taken to be faster than the step. One calculator jumped between all these structures, which is the likely cause of any warning on its trajectory's energy.", "known_errors": ["Against 15 barriers of small molecules on Ru, Rh, Ir and NiAl, derived from measurements (three are those of functionals that match molecular beams, one of them RPBE), the mean absolute error was 0.41 eV (46% of the mean size) in rev-vdW-DF2, 0.50 (55%) in r²SCAN+rVV10, 0.35 (39%) in optB88-vdW and 0.16 (18%) in RPBE. On average rev-vdW-DF2 put the 7 from the gas 0.56 eV (77%) too low, the 5 splittings on the surface 0.29 eV (31%) too low and the 3 recombinations 0.28 eV (22%) too high. In rev-vdW-DF2, 29 differences between them of over 0.2 eV (0.87 on average) were 58% off, and 86% had the right sign. So rev-vdW-DF2 missed our pass mark (0.2 eV and 25%, with differences under 50% off and 85% right in sign). RPBE met it. Trends between faces are barely tested. No measured case had a halogen, a precursor or a large ligand, or was on Mo or a silicide.", "A random 162 steps were searched again on PET-MAD alone, about three times as hard and from another seed. In rev-vdW-DF2 its top was over 0.1 eV lower (about 14% of a typical barrier) in 24, and that much higher in 11. Only 10 of the lower ones were converged saddles that lead to the products, and those were at most 0.5 eV lower.", "As a test of the program alone, VASP made r²SCAN+rVV10 single points on the same structures for 1099 steps of smaller fragments without spin. Its barriers differed from our DFT code's by a mean 0.004 eV (0.6% of their mean size), and by at most 0.03."], "outcome": "The top is a saddle that was converged on DFT's forces, with a negative curvature along its mode. DFT relaxations from its two sides gave the structures before and after it. Those could stop at 0.05 eV/Å, so either may be a shelf and no true minimum. The saddle's mode hardly changes the reacting O–O distance, so it's mainly another motion, such as a turn, a slide or an approach to the slab.", "top_above_the_reactants_eV": {"rev-vdW-DF2": 0.05, "r²SCAN+rVV10": 0.03, "optB88-vdW": 0.04, "RPBE": 0.08, "range": "0.05 eV, of values near zero (0.02 eV without RPBE)"}, "top_above_the_free_molecule_eV": {"rev-vdW-DF2": -1.89, "r²SCAN+rVV10": -1.88, "optB88-vdW": -1.92, "RPBE": -1.2, "range": "0.72 eV, 42% of their mean size (0.04 eV without RPBE)", "signs": "agree"}, "reaction_energy_eV": {"rev-vdW-DF2": -2.43, "r²SCAN+rVV10": -2.73, "optB88-vdW": -2.43, "RPBE": -2.09, "range": "0.64 eV, 26% of their mean size (0.30 eV without RPBE)", "signs": "agree"}, "rates": {"about": "By transition-state theory, at kT/h over the highest in free energy of the top and the two sides, with no tunnelling, diffusion or count of equivalent paths. Where two fragments meet, a constant is per site, and is to be multiplied by both coverages. The adsorbate's atoms vibrate harmonically on a rigid slab, with imaginary modes and those under 50 cm⁻¹ raised to that, which understates the entropy of what is loosely bound.", "°C": [200, 300, 400], "forward": {"rev-vdW-DF2_zero_point_change_to_the_top_eV": -0.01, "rev-vdW-DF2_prefactor_over_the_top_at_300_°C_per_s": "2.4e+12", "log10_rate_constant_per_s": {"rev-vdW-DF2": [12.0, 12.1, 12.1], "r²SCAN+rVV10": [12.1, 12.2, 12.2], "optB88-vdW": [12.0, 12.1, 12.1], "RPBE": [11.7, 11.8, 11.9], "range": [0.4, 0.4, 0.3], "range_without_RPBE": [0.1, 0.1, 0.1]}}, "backward": {"rev-vdW-DF2_zero_point_change_to_the_top_eV": 0.04, "rev-vdW-DF2_prefactor_over_the_top_at_300_°C_per_s": "1.4e+12", "log10_rate_constant_per_s": {"rev-vdW-DF2": [-14.6, -9.9, -6.7], "r²SCAN+rVV10": [-17.6, -12.4, -8.8], "optB88-vdW": [-14.5, -9.9, -6.6], "RPBE": [-11.3, -7.2, -4.4], "range": [6.3, 5.2, 4.4], "range_without_RPBE": [3.1, 2.5, 2.2]}}, "from_the_gas": {"about": "Of an ideal gas that is trapped at every collision, and then either leaves or takes this step, on 15 sites a nm².", "collisions_per_site_and_s_at_10_Pa": [14000.0, 13000.0, 12000.0], "log10_chance_per_collision": {"rev-vdW-DF2": [0.0, 0.0, 0.0], "r²SCAN+rVV10": [0.0, 0.0, 0.0], "optB88-vdW": [0.0, 0.0, 0.0], "RPBE": [0.0, 0.0, 0.0], "range": [0.0, 0.0, 0.0], "range_without_RPBE": [0.0, 0.0, 0.0]}}}, "in_rev-vdW-DF2": {"apart": {"O2*": "O to 1 Rh (×2)", "O*": "O to 4 Rh"}, "along_the_path": {"before": {"eV_against_the_top_on_the_structures_mesh": -0.04, "parting_O1–O2_Å": 1.37, "bonded": "O to 1 Rh (×2)"}, "top": {"eV_against_the_top_on_the_structures_mesh": 0.0, "parting_O1–O2_Å": 1.38, "bonded": "O to 1 Rh (×2)"}, "after": {"eV_against_the_top_on_the_structures_mesh": -2.25, "parting_O1–O2_Å": 3.02, "bonded": "O to 2 Rh (×2)"}}, "at_the_top": {"bonds_to_the_slab_Å": {"O1–Rh(s)": [1.95], "O2–Rh(s)": [1.95]}, "own_bonds_Å": {"O1–O2": 1.38}, "bader_charge_e": -0.67, "bader_charges_e": {"O1": -0.33, "O2": -0.33}, "work_function_eV": {"clean": 5.37, "with_it": 5.58}, "d_band_centre_of_the_bonded_atoms_when_clean_eV": -1.69, "largest_move_of_a_slab_atom_Å": 0.1, "wavenumbers_cm-1": "91i 180 246 427 505 768", "structure_Å": "O1 0.00 0.00 1.83; O2 0.00 -1.38 1.83; Rh(s) 0.57 0.68 0.09; Rh(s) 0.57 -2.06 0.09"}}, "doubts": ["Some of these results are doubtful; see the notes after them."], "notes_on_the_results": {"doubts": ["On PET-MAD the molecule broke as it landed in 33 of 40 tries, so it probably also has a faster way to split than this one."]}, "run_times": ["a search for a fragment's poses with the learned potential PET-MAD (82 atoms): 378 s on 16 vCPUs (Intel Xeon).", "a search for a step's saddles with the learned potential PET-MAD (82 atoms): 1,406 s on 16 vCPUs (AMD EPYC).", "rev-vdW-DF2 search for a saddle and its ends in our DFT code, with the learned potential PET-MAD choosing the steps (82 atoms): 596 s on 16 vCPUs (AMD EPYC).", "rev-vdW-DF2 relaxation of a slab in our DFT code (80 atoms): 67 s on 16 vCPUs (Intel Xeon).", "rev-vdW-DF2 single point on a slab in our DFT code, with a search for lower electronic states, 3 runs (80 to 82 atoms): 26 to 768 s each on 16 vCPUs (AMD EPYC).", "r²SCAN+rVV10 single point on a slab in our DFT code, with a search for lower electronic states, 2 runs (80 to 82 atoms): 172 to 309 s each on 16 vCPUs (AMD EPYC, Intel Xeon).", "optB88-vdW single point on a slab in our DFT code, with a search for lower electronic states, 2 runs (80 to 82 atoms): 98 to 166 s each on 16 vCPUs (Intel Xeon).", "RPBE single point on a slab in our DFT code, with a search for lower electronic states, 2 runs (80 to 82 atoms): 41 to 72 s each on 16 vCPUs (Intel Xeon).", "searches for saddles and their ends with a learned potential, and not DFT (82 atoms): 33 s on one shared H100.", "rev-vdW-DF2 force constants of an adsorbate by finite differences in our DFT code (82 atoms): 761 s on 16 vCPUs (Intel Xeon)."]}